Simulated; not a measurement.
{"series": "Ni(Me-amd)* → Ni(CH3NC(CH3)NCH2)* + H* (Me-amd is N,N'-dimethylacetamidinate, C4H9N2), on the clean faces of conductors", "what_changes": "the face", "about": "These values are gathered from the members' own records, and the series may have further members that aren't given here. A pair of members is compared in the methods that have both. The methods disagree on it if two put it in opposite orders, each by more than any stated margin, and it's otherwise too close to tell if one is within that margin. Signs are counted likewise. A percentage is null where the mean size is within the margin. Agreement between methods doesn't show that they're right.", "quantities": [{"quantity": "the reaction's energy, in eV", "methods_and_checks": ["Plane-wave PAW DFT. rev-vdW-DF2 made the structures and vibrations, from starts that learned potentials proposed, and r²SCAN+rVV10, optB88-vdW and RPBE are single points on those structures. optB88-vdW is close kin to rev-vdW-DF2, so their agreement shows little, and RPBE has no dispersion, so it binds large fragments too weakly. A star marks what is adsorbed. Each fragment is alone in its cell on a clean face, where a film that grows is crowded and rough. Energies are electronic, with no zero-point energy unless they say so. Against 9 binding energies of H, O and small molecules on Ru, Rh and Ir, derived from measurements, the mean absolute error was 0.33 eV (29% of the mean size) in rev-vdW-DF2, 0.49 (43%) in r²SCAN+rVV10, 0.33 (29%) in optB88-vdW and 0.29 (25%) in RPBE. In rev-vdW-DF2, all of them were too strong. RPBE's error is mostly that of NH₃ and two alkanes, which it binds too weakly or not at all. In rev-vdW-DF2, 7 differences between them of over 0.2 eV (0.61 on average) were 25% off, and 100% had the right sign. So rev-vdW-DF2 missed our pass mark (0.2 eV and 25%, with differences under 50% off and 85% right in sign). Trends between faces are barely tested. No measured case had a halogen, a precursor or a large ligand, or was on Mo or a compound. In all 26 whole reactions that were checked against tabulated enthalpies (of metal halides, carbonyls and RuO₄), all four methods put the way from the gaseous precursor to the film too far uphill, by a mean 1.6 to 1.9 eV a molecule (47% to 57% of the mean size). Their spread doesn't show this error, and how it's shared among the steps is unknown."], "members": [{"member": "Ni(111)", "rev-vdW-DF2": -0.17, "r²SCAN+rVV10": -0.08, "optB88-vdW": -0.03, "RPBE": -0.23}, {"member": "NiAl(100)", "rev-vdW-DF2": -0.15, "r²SCAN+rVV10": -0.19, "optB88-vdW": -0.19, "RPBE": -0.29}, {"member": "NiAl(110)", "rev-vdW-DF2": 0.41, "r²SCAN+rVV10": 0.25, "optB88-vdW": 0.52, "RPBE": 0.66}, {"member": "NiSi(010)", "rev-vdW-DF2": -0.53, "r²SCAN+rVV10": -0.65, "optB88-vdW": -0.54, "RPBE": -0.56}, {"member": "NiSi(111)", "rev-vdW-DF2": -0.38, "r²SCAN+rVV10": -0.54, "optB88-vdW": -0.41, "RPBE": -0.27}, {"member": "Ni₂Al₃(10-11)", "rev-vdW-DF2": -0.23, "r²SCAN+rVV10": -0.22, "optB88-vdW": -0.29, "RPBE": -0.11}, {"member": "δ-Ni₂Si(100)", "rev-vdW-DF2": 0.29, "r²SCAN+rVV10": 0.26, "optB88-vdW": 0.38, "RPBE": 0.35}], "agreement": {"margin": 0.05, "all methods but RPBE": {"on_each_member's_sign": {"agree": 6, "disagree": 0, "too_close_to_tell": 1}, "on_each_pair's_order": {"agree": 18, "disagree": 0, "too_close_to_tell": 3}}, "all methods": {"on_each_member's_sign": {"agree": 6, "disagree": 0, "too_close_to_tell": 1}, "on_each_pair's_order": {"agree": 15, "disagree": 2, "too_close_to_tell": 4}}, "r²SCAN+rVV10 against rev-vdW-DF2": {"on_each_member's_sign": {"agree": 7, "disagree": 0}, "on_each_pair's_order": {"agree": 18, "disagree": 0, "too_close_to_tell": 3}, "mean_difference": -0.0586, "mean_absolute_difference_as_percent_of_the_mean_size": 28.2, "mean_absolute_difference_in_changes_between_members_as_percent_of_their_mean_size": 27.8}, "optB88-vdW against rev-vdW-DF2": {"on_each_member's_sign": {"agree": 6, "disagree": 0, "too_close_to_tell": 1}, "on_each_pair's_order": {"agree": 20, "disagree": 0, "too_close_to_tell": 1}, "mean_difference": 0.0286, "mean_absolute_difference_as_percent_of_the_mean_size": 22.2, "mean_absolute_difference_in_changes_between_members_as_percent_of_their_mean_size": 24.1}, "RPBE against rev-vdW-DF2": {"on_each_member's_sign": {"agree": 7, "disagree": 0}, "on_each_pair's_order": {"agree": 16, "disagree": 2, "too_close_to_tell": 3}, "mean_difference": 0.0443, "mean_absolute_difference_as_percent_of_the_mean_size": 35.6, "mean_absolute_difference_in_changes_between_members_as_percent_of_their_mean_size": 39.4}}}, {"quantity": "the barrier, as the rise from the reactants to the highest of them, the top and the products, in eV", "methods_and_checks": ["Plane-wave PAW DFT. rev-vdW-DF2 made the structures and vibrations, from starts that learned potentials proposed, and r²SCAN+rVV10, optB88-vdW and RPBE are single points on those structures. optB88-vdW is close kin to rev-vdW-DF2, so their agreement shows little, and RPBE has no dispersion, so it binds large fragments too weakly. A star marks what is adsorbed. Each fragment is alone in its cell on a clean face, where a film that grows is crowded and rough. Energies are electronic, with no zero-point energy unless they say so. Against 15 barriers of small molecules on Ru, Rh, Ir and NiAl, derived from measurements (three are those of functionals that match molecular beams, one of them RPBE), the mean absolute error was 0.41 eV (46% of the mean size) in rev-vdW-DF2, 0.50 (55%) in r²SCAN+rVV10, 0.35 (39%) in optB88-vdW and 0.16 (18%) in RPBE. On average rev-vdW-DF2 put the 7 from the gas 0.56 eV (77%) too low, the 5 splittings on the surface 0.29 eV (31%) too low and the 3 recombinations 0.28 eV (22%) too high. In rev-vdW-DF2, 29 differences between them of over 0.2 eV (0.87 on average) were 58% off, and 86% had the right sign. So rev-vdW-DF2 missed our pass mark (0.2 eV and 25%, with differences under 50% off and 85% right in sign). RPBE met it. Trends between faces are barely tested. No measured case had a halogen, a precursor or a large ligand, or was on Mo or a silicide. In all 26 whole reactions that were checked against tabulated enthalpies (of metal halides, carbonyls and RuO₄), all four methods put the way from the gaseous precursor to the film too far uphill, by a mean 1.6 to 1.9 eV a molecule (47% to 57% of the mean size). Their spread doesn't show this error, and how it's shared among the steps is unknown."], "members": [{"member": "Ni(111)", "rev-vdW-DF2": 0.67, "r²SCAN+rVV10": 0.79, "optB88-vdW": 0.78, "RPBE": 0.49}, {"member": "NiAl(100)", "rev-vdW-DF2": 0.59, "r²SCAN+rVV10": 0.5, "optB88-vdW": 0.67, "RPBE": 0.66}, {"member": "NiAl(110)", "rev-vdW-DF2": 1.12, "r²SCAN+rVV10": 1.04, "optB88-vdW": 1.24, "RPBE": 1.34}, {"member": "NiSi(010)", "rev-vdW-DF2": 1.17, "r²SCAN+rVV10": 1.28, "optB88-vdW": 1.24, "RPBE": 1.35}, {"member": "NiSi(111)", "rev-vdW-DF2": 1.35, "r²SCAN+rVV10": 1.31, "optB88-vdW": 1.43, "RPBE": 1.48}, {"member": "Ni₂Al₃(10-11)", "rev-vdW-DF2": 0.66, "r²SCAN+rVV10": 0.59, "optB88-vdW": 0.74, "RPBE": 0.74}, {"member": "δ-Ni₂Si(100)", "rev-vdW-DF2": 0.82, "r²SCAN+rVV10": 0.89, "optB88-vdW": 0.9, "RPBE": 0.88}], "agreement": {"margin": 0.05, "all methods but RPBE": {"on_each_member's_sign": {"agree": 7, "disagree": 0}, "on_each_pair's_order": {"agree": 18, "disagree": 0, "too_close_to_tell": 3}}, "all methods": {"on_each_member's_sign": {"agree": 7, "disagree": 0}, "on_each_pair's_order": {"agree": 17, "disagree": 2, "too_close_to_tell": 2}}, "r²SCAN+rVV10 against rev-vdW-DF2": {"on_each_member's_sign": {"agree": 7, "disagree": 0}, "on_each_pair's_order": {"agree": 18, "disagree": 0, "too_close_to_tell": 3}, "mean_difference": 0.00286, "mean_absolute_difference_as_percent_of_the_mean_size": 9.1, "mean_absolute_difference_in_changes_between_members_as_percent_of_their_mean_size": 30.7}, "optB88-vdW against rev-vdW-DF2": {"on_each_member's_sign": {"agree": 7, "disagree": 0}, "on_each_pair's_order": {"agree": 19, "disagree": 0, "too_close_to_tell": 2}, "mean_difference": 0.0886, "mean_absolute_difference_as_percent_of_the_mean_size": 9.7, "mean_absolute_difference_in_changes_between_members_as_percent_of_their_mean_size": 5.6}, "RPBE against rev-vdW-DF2": {"on_each_member's_sign": {"agree": 7, "disagree": 0}, "on_each_pair's_order": {"agree": 18, "disagree": 1, "too_close_to_tell": 2}, "mean_difference": 0.08, "mean_absolute_difference_as_percent_of_the_mean_size": 14.4, "mean_absolute_difference_in_changes_between_members_as_percent_of_their_mean_size": 40.0}}}]}